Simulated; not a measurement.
{"series": "Ions by the loss of Ph from SbPhX2, in the gas", "what_changes": "the ligand X", "about": "These values are gathered from the members' own records, and the series may have further members that aren't given here. A pair of members is compared in the methods that have both. The methods disagree on it if two put it in opposite orders, each by more than any stated margin, and it's otherwise too close to tell if one is within that margin. Signs are counted likewise. A percentage is null where the mean size is within the margin. Agreement between methods doesn't show that they're right.", "quantities": [{"quantity": "the threshold at 0 K of dissociative attachment, with the electron on what is lost, in eV", "methods_and_checks": ["A threshold is the least energy that an electron has to bring for the parts at rest, with no barrier or resonance calculated, and a negative one means that the step gives out energy. Single points in PySCF, in a triple-zeta basis with diffuse functions (quadruple zeta for CCSD(T)), on ωB97X-D3(BJ) structures, with a shared spin–orbit shift and, unless the value is vertical, zero-point energy. A member may never have been made. Each ion has the lowest form that any start reached. Other isomers weren't searched for, and may lie lower. Thresholds of attachment aren't checked against measurements."], "members": [{"member": "e⁻ + SbH2Ph → SbH2 + Ph⁻ (X = H)", "ωB97M-V": 1.68, "PBE0-D3(BJ)": 1.83, "r²SCAN-D4": 1.7, "B2GP-PLYP-D3(BJ)": 1.8, "CCSD(T)": 1.7}, {"member": "e⁻ + SbMe2Ph → SbMe2 + Ph⁻ (X = Me)", "ωB97M-V": 1.84, "PBE0-D3(BJ)": 1.97, "r²SCAN-D4": 1.85, "B2GP-PLYP-D3(BJ)": 1.96, "CCSD(T)": 1.89}, {"member": "e⁻ + SbPhCl2 → SbCl2 + Ph⁻ (X = Cl)", "ωB97M-V": 1.8, "PBE0-D3(BJ)": 1.93, "r²SCAN-D4": 1.82, "B2GP-PLYP-D3(BJ)": 1.94, "CCSD(T)": 1.85}], "agreement": {"margin": 0.05, "all methods": {"on_each_member's_sign": {"agree": 3, "disagree": 0}, "on_each_pair's_order": {"agree": 2, "disagree": 0, "too_close_to_tell": 1}}, "PBE0-D3(BJ) against ωB97M-V": {"on_each_member's_sign": {"agree": 3, "disagree": 0}, "on_each_pair's_order": {"agree": 2, "disagree": 0, "too_close_to_tell": 1}, "mean_difference": 0.137, "mean_absolute_difference_as_percent_of_the_mean_size": 7.7, "mean_absolute_difference_in_changes_between_members_as_percent_of_their_mean_size": 12.5}, "r²SCAN-D4 against ωB97M-V": {"on_each_member's_sign": {"agree": 3, "disagree": 0}, "on_each_pair's_order": {"agree": 2, "disagree": 0, "too_close_to_tell": 1}, "mean_difference": 0.0167, "mean_absolute_difference_as_percent_of_the_mean_size": 0.9, "mean_absolute_difference_in_changes_between_members_as_percent_of_their_mean_size": 6.2}, "B2GP-PLYP-D3(BJ) against ωB97M-V": {"on_each_member's_sign": {"agree": 3, "disagree": 0}, "on_each_pair's_order": {"agree": 2, "disagree": 0, "too_close_to_tell": 1}, "mean_difference": 0.127, "mean_absolute_difference_as_percent_of_the_mean_size": 7.1, "mean_absolute_difference_in_changes_between_members_as_percent_of_their_mean_size": 12.5}, "CCSD(T) against ωB97M-V": {"on_each_member's_sign": {"agree": 3, "disagree": 0}, "on_each_pair's_order": {"agree": 2, "disagree": 0, "too_close_to_tell": 1}, "mean_difference": 0.04, "mean_absolute_difference_as_percent_of_the_mean_size": 2.3, "mean_absolute_difference_in_changes_between_members_as_percent_of_their_mean_size": 18.8}}}, {"quantity": "the threshold at 0 K of dissociative ionisation, in eV", "methods_and_checks": ["A threshold is the least energy that an electron has to bring for the parts at rest, with no barrier or resonance calculated, and a negative one means that the step gives out energy. Single points in PySCF, in a triple-zeta basis with diffuse functions (quadruple zeta for CCSD(T)), on ωB97X-D3(BJ) structures, with a shared spin–orbit shift and, unless the value is vertical, zero-point energy. A member may never have been made. Each ion has the lowest form that any start reached. Other isomers weren't searched for, and may lie lower. The check that follows covers only the members that are marked as within it. On 16 measured thresholds of dissociative ionisation (of halomethanes, three hydrides and three carbonyls), ωB97M-V is off by a mean of 0.25 eV (2.1%), which passes the limit of 3% that was set beforehand, as do its trends."], "members": [{"member": "e⁻ + SbH2Ph → SbH2⁺ + Ph + 2 e⁻ (X = H)", "ωB97M-V": 11.44, "PBE0-D3(BJ)": 11.48, "r²SCAN-D4": 11.43, "B2GP-PLYP-D3(BJ)": 11.47, "CCSD(T)": 11.42}, {"member": "e⁻ + SbMe2Ph → SbMe2⁺ + Ph + 2 e⁻ (X = Me)", "ωB97M-V": 10.44, "PBE0-D3(BJ)": 10.4, "r²SCAN-D4": 10.31, "B2GP-PLYP-D3(BJ)": 10.5, "CCSD(T)": 10.49}, {"member": "e⁻ + SbPhCl2 → SbCl2⁺ + Ph + 2 e⁻ (X = Cl)", "ωB97M-V": 11.25, "PBE0-D3(BJ)": 11.18, "r²SCAN-D4": 11.01, "B2GP-PLYP-D3(BJ)": 11.29, "CCSD(T)": 11.25}], "agreement": {"margin": 0.05, "all methods": {"on_each_member's_sign": {"agree": 3, "disagree": 0}, "on_each_pair's_order": {"agree": 3, "disagree": 0}}, "PBE0-D3(BJ) against ωB97M-V": {"on_each_member's_sign": {"agree": 3, "disagree": 0}, "on_each_pair's_order": {"agree": 3, "disagree": 0}, "mean_difference": -0.0233, "mean_absolute_difference_as_percent_of_the_mean_size": 0.5, "mean_absolute_difference_in_changes_between_members_as_percent_of_their_mean_size": 11.0}, "r²SCAN-D4 against ωB97M-V": {"on_each_member's_sign": {"agree": 3, "disagree": 0}, "on_each_pair's_order": {"agree": 3, "disagree": 0}, "mean_difference": -0.127, "mean_absolute_difference_as_percent_of_the_mean_size": 1.1, "mean_absolute_difference_in_changes_between_members_as_percent_of_their_mean_size": 23.0}, "B2GP-PLYP-D3(BJ) against ωB97M-V": {"on_each_member's_sign": {"agree": 3, "disagree": 0}, "on_each_pair's_order": {"agree": 3, "disagree": 0}, "mean_difference": 0.0433, "mean_absolute_difference_as_percent_of_the_mean_size": 0.4, "mean_absolute_difference_in_changes_between_members_as_percent_of_their_mean_size": 3.0}, "CCSD(T) against ωB97M-V": {"on_each_member's_sign": {"agree": 3, "disagree": 0}, "on_each_pair's_order": {"agree": 3, "disagree": 0}, "mean_difference": 0.01, "mean_absolute_difference_as_percent_of_the_mean_size": 0.2, "mean_absolute_difference_in_changes_between_members_as_percent_of_their_mean_size": 7.0}}}, {"quantity": "the threshold at 0 K of dissociative attachment, with the electron on what remains, in eV", "methods_and_checks": ["A threshold is the least energy that an electron has to bring for the parts at rest, with no barrier or resonance calculated, and a negative one means that the step gives out energy. Single points in PySCF, in a triple-zeta basis with diffuse functions (quadruple zeta for CCSD(T)), on ωB97X-D3(BJ) structures, with a shared spin–orbit shift and, unless the value is vertical, zero-point energy. A member may never have been made. Each ion has the lowest form that any start reached. Other isomers weren't searched for, and may lie lower. Thresholds of attachment aren't checked against measurements."], "members": [{"member": "e⁻ + SbH2Ph → SbH2⁻ + Ph (X = H)", "ωB97M-V": 1.49, "PBE0-D3(BJ)": 1.44, "r²SCAN-D4": 1.28, "B2GP-PLYP-D3(BJ)": 1.62, "CCSD(T)": 1.49}, {"member": "e⁻ + SbMe2Ph → SbMe2⁻ + Ph (X = Me)", "ωB97M-V": 2.13, "PBE0-D3(BJ)": 2.1, "r²SCAN-D4": 1.94, "B2GP-PLYP-D3(BJ)": 2.23, "CCSD(T)": 2.1}, {"member": "e⁻ + SbPhCl2 → SbCl2⁻ + Ph (X = Cl)", "note": "The methods disagree on the spin of SbCl2⁻: the triplet is lower in PBE0-D3(BJ) and r²SCAN-D4, by up to 0.10 eV. The relaxed SbCl2⁻ is taken as the singlet in every method.", "ωB97M-V": 1.04, "PBE0-D3(BJ)": 1.06, "r²SCAN-D4": 0.95, "B2GP-PLYP-D3(BJ)": 1.18, "CCSD(T)": 1.08}], "agreement": {"margin": 0.05, "all methods": {"on_each_member's_sign": {"agree": 3, "disagree": 0}, "on_each_pair's_order": {"agree": 3, "disagree": 0}}, "PBE0-D3(BJ) against ωB97M-V": {"on_each_member's_sign": {"agree": 3, "disagree": 0}, "on_each_pair's_order": {"agree": 3, "disagree": 0}, "mean_difference": -0.02, "mean_absolute_difference_as_percent_of_the_mean_size": 2.1, "mean_absolute_difference_in_changes_between_members_as_percent_of_their_mean_size": 6.4}, "r²SCAN-D4 against ωB97M-V": {"on_each_member's_sign": {"agree": 3, "disagree": 0}, "on_each_pair's_order": {"agree": 3, "disagree": 0}, "mean_difference": -0.163, "mean_absolute_difference_as_percent_of_the_mean_size": 10.5, "mean_absolute_difference_in_changes_between_members_as_percent_of_their_mean_size": 11.0}, "B2GP-PLYP-D3(BJ) against ωB97M-V": {"on_each_member's_sign": {"agree": 3, "disagree": 0}, "on_each_pair's_order": {"agree": 3, "disagree": 0}, "mean_difference": 0.123, "mean_absolute_difference_as_percent_of_the_mean_size": 7.9, "mean_absolute_difference_in_changes_between_members_as_percent_of_their_mean_size": 3.7}, "CCSD(T) against ωB97M-V": {"on_each_member's_sign": {"agree": 3, "disagree": 0}, "on_each_pair's_order": {"agree": 3, "disagree": 0}, "mean_difference": 0.00333, "mean_absolute_difference_as_percent_of_the_mean_size": 1.5, "mean_absolute_difference_in_changes_between_members_as_percent_of_their_mean_size": 6.4}}}]}